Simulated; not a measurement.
{"formula": "HoMnO3", "space_group": "P6_3cm", "property": "relaxed structure and ground state", "method": {"name": "r²SCAN0", "program": "our DFT code", "in_general": "The crystal is relaxed with density functional theory in our DFT code, a plane-wave PAW code, using r²SCAN0, a hybrid of r²SCAN with a quarter of exact exchange, with spin. DFT starts from a learned potential's guess (PET-MAD or PET-OMat) where that lies near the starting structure, and from the starting structure too where the guess goes far. A few collinear magnetic orders are tried wherever a moment survives, and the relaxation keeps the starting symmetry unless such an order lowers it. All this is at 0 K, for perfectly ordered crystals, without zero-point energy, spin–orbit coupling, a Hubbard U or long-range dispersion forces. Here r²SCAN relaxes each crystal first and searches its magnetic orders. r²SCAN0 then relaxes it again on a coarser k-mesh, and its energy is corrected to the usual mesh by the change that r²SCAN shows between the two. In HSE06, where we tested it, that leaves an error of about 2 meV per atom in an insulator, and up to 20 in a metal. Where both functionals give a crystal no moments and a gap of over 0.15 eV, and r²SCAN shows that the coarser mesh displaces its structure, that is corrected in the same way.", "caveats": ["Holding 4f in the core can leave false steps in formation energy against La and Lu, which keep it in the valence. We haven't measured them in r²SCAN0. A frozen 4f shell overstates the lanthanides' contraction. In our r²SCAN tests against measured cells, insulators' volumes were typically 2% too large with Pr or Nd and 1 to 2% too small with Dy to Tm, against 0.5% too large with Y, La or Lu.", "Our PAW files hold the 4f electrons of Ho in the core, as those of a trivalent ion, so its 4f moments and levels are left out unless a method treats that shell by name."]}, "notes": ["Ho is calculated as trivalent, with its 4f electrons held in the core, so their moment and levels are left out. Its PAW file is pslibrary's, regenerated by Quantum ESPRESSO 7.5's atomic code with an added f projector that was set by agreement with VASP.", "Holding 4f in the core can leave false steps in formation energy against La and Lu, which keep it in the valence. We haven't measured them in r²SCAN0. A frozen 4f shell overstates the lanthanides' contraction. In our r²SCAN tests against measured cells, insulators' volumes were typically 2% too large with Pr or Nd and 1 to 2% too small with Dy to Tm, against 0.5% too large with Y, La or Lu."], "values": {"volume_Å3_per_atom": 12.06, "density_g_per_cm3": 7.38, "formation_energy_eV_per_atom": -3.088, "band_gap_eV": 3.79, "least_direct_gap_eV": 3.79, "magnetic_order_without_4f_moments": "ferrimagnetic", "net_spin_moment_without_4f_moments_μB_per_formula_unit": 1.33, "largest_atomic_spin_moment_without_4f_moments_μB": 3.28}, "structure": {"cell": {"a": 6.07, "c": 11.338}, "sites": [["Ho", "2a", 0, 0, 0], ["Ho", "4b", "1/3", "2/3", 0.0448], ["Mn", "6c", 0.3337, 0, 0.2756], ["O", "2a", 0, 0, 0.2993], ["O", "4b", "1/3", "2/3", 0.2557], ["O", "6c", 0.3059, 0, 0.1125], ["O", "6c", 0.3602, 0, 0.4385]], "relaxed_in": "r²SCAN0", "starting_structure": "a measured one from the Crystallography Open Database", "before_relaxation": {"space_group": "P6_3cm", "cell": {"a": 6.141, "c": 11.412}, "sites": [["Ho", "2a", 0, 0, 0], ["Ho", "4b", "1/3", "2/3", 0.0425], ["Mn", "6c", 0.3224, 0, 0.2731], ["O", "2a", 0, 0, 0.2968], ["O", "4b", "1/3", "2/3", 0.2561], ["O", "6c", 0.3054, 0, 0.1131], ["O", "6c", 0.3567, 0, 0.4405]]}}, "measured": ["Measured at an unlisted temperature: a = 6.141 Å and c = 11.412 Å (Muñoz et al., Chemistry of Materials 13, 1497, 2001; COD 4002323). The relaxed volume is 2.9% smaller. In the measured cell, the relaxed fractional coordinates put every atom within 0.08 Å of its measured place."], "notes_on_the_results": {"notes": ["Relaxed HoMnO₃: space group P6_3cm, 30 atoms in the primitive cell, 12.06 Å³ per atom, 7.38 g/cm³", "Neighbours: Ho1 and Ho2 have 7 O at 2.25 to 2.39 Å. Mn has 5 O at 1.85 to 2.04 Å [MnO₅ trigonal bipyramid]. O1 and O2 have 3 Mn at 2.03 to 2.04 Å and 1 Ho at 2.28 to 2.39 Å. O3 and O4 have 1 Mn at 1.85 to 1.86 Å and 3 Ho at 2.25 to 2.30 Å. The shortest Ho–Mn distance is 3.25 Å, Mn–Mn 3.50 Å and Ho–Ho 3.50 Å.", "Formation energy: −3.088 eV per atom, from hcp Ho (space group P6_3/mmc, with weak ferromagnetic 5d moments in r²SCAN0), antiferromagnetic δ-Mn (space group Im-3m, not its usual form) and O₂ molecules.", "Magnetism: undecided, since the lowest states are too close to rank with confidence. One has opposed spins and no net moment, and the results here are for another, which is ferrimagnetic, with a net moment of 1.33 μB per formula unit (μ₀M = 0.258 T). That doubt is from r²SCAN's search. Spins are opposed in 2/3 of the Mn–Mn pairs at 3.50 Å. The moments within atomic spheres, whose radii are about 0.4 of each atom's shortest bond and so grow with it, are Mn 3.28 and −3.25 μB. Ho's 4f moment is left out, since its 4f electrons are held in the core. r²SCAN searched the magnetic orders from 13 collinear starts, and its best with opposed spins was then relaxed in r²SCAN0, as were parallel spins. In r²SCAN0 it lies 41 meV per Mn below them. In r²SCAN itself, the best order with opposed spins lies 46 meV per Mn below parallel spins. The parallel state has little or no gap there.", "r²SCAN had relaxed the crystal to 12.18 Å³ per atom.", "Band gap (r²SCAN0): 3.79 eV, direct, at Γ. Both edges belong to the majority spin. On this structure r²SCAN's gap is 1.03 eV, and direct."], "on_the_method": {"caveats": ["Its ground state is ferrimagnetic by opposed spins, unequal in size or number, on sites that are all alike in the starting structure."]}}, "run_times": {"this_calculation": ["The learned potential PET-OMat, first guess at the structure, which DFT may not use (30 atoms): 8 s on 4 vCPUs (AMD EPYC).", "Our DFT code, r²SCAN single point, 3 runs (30 atoms, spin-polarised): from 19 s (18 k-points) to 39 s (32 k-points) on 4 vCPUs, summing to 84 s.", "Our DFT code, r²SCAN single point, 23 runs (spin-polarised): from 9 s (30 atoms, 75 k-points, light settings) to 3.5 min (60 atoms, 72 k-points) on 16 vCPUs, summing to 21 min.", "Our DFT code, r²SCAN relaxation, 4 runs (spin-polarised): from 51 s (30 atoms, 144 k-points, 5 steps) to 1.8 min (60 atoms, 45 k-points, 6 steps) on 16 vCPUs, summing to 4.9 min.", "Our DFT code, r²SCAN0 single point, 5 runs (30 atoms, spin-polarised): from 3.2 min (18 k-points) to 9.4 min (24 k-points) on 16 vCPUs, summing to 24 min.", "Our DFT code, PBEsol+U single point, 4 runs (30 atoms, spin-polarised): from 24 s to 27 s (both of those: 12 k-points) on 4 vCPUs (AMD EPYC), summing to 1.7 min.", "Our DFT code, PBEsol+U search for the lowest filling of the orbitals, 2 runs (30 atoms, spin-polarised, light settings): 19 s (12 k-points) and 37 s (18 k-points) on 4 vCPUs (AMD EPYC).", "Our DFT code, r²SCAN0 relaxation, 2 runs (30 atoms, 18 k-points, spin-polarised, 5 steps): 9.2 to 13 min each on 16 vCPUs (AMD EPYC).", "Our DFT code, r²SCAN single point with band energies, 2 runs (30 atoms, 108 k-points, spin-polarised): 39 s (bands at 4 k-points) and 1.9 min (bands at 57 k-points) on 16 vCPUs (Intel Xeon).", "Together these used 20 vCPU-hours."]}}